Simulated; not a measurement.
{"film": "amorphous In–Ga oxide (In:Ga = 1:2)", "defect": "one added H", "method": "Plane-wave PAW DFT in VASP 6.6.1, with the potentials In_d, Ga_d_GW, Zn, O and H, at 450 eV, in a periodic amorphous cell of about 72 metal atoms, made self-consistent at the one k-point (¼, ¼, ¼). Each run begins with a rough one in PBEsol, which in a charged cell gives a BRMIX warning, as it starts from neutral atoms. Every run is a single point at a structure that r²SCAN relaxed in our DFT code, in a cell that a learned potential had quenched. A defect's structure is a minimum from a search about one site. It needn't be the lowest there, nor its charge the stable one. The cell has one defect for about 100 O, and a uniform background cancels any charge. Its O are matched to the perfect film's by the least movement, which also names any vacant site, and a distance from the defect is from the nearest of that site and its H. r²SCAN and LAK are meta-GGAs, and HSE06 is a screened hybrid. A quadrupole coupling, as NMR sees it, is C_Q = eQV_zz/h, where V_zz is the largest principal value in size of the electric field gradient at the nucleus, with the atoms at rest and no spin. η is that tensor's asymmetry, from 0 to 1, and near 1 the sign of C_Q means little. Q is 2.85783 for ²H, −25.58 for ¹⁷O, 772 for ¹¹⁵In, 107 for ⁷¹Ga and 122 for ⁶⁷Zn, in mb (Pyykkö, Mol. Phys. 116, 1328, 2018), the last good to 8%. The cores are frozen, so their polarisation is left out. The atoms described are any H, any hydroxyl's O, the nearest metal to any H on metal and, where electrons are trapped, the nearby metal or pair of metals whose spheres gain most s electrons in r²SCAN. Beside an H, those must also match the metals that hold the electrons in our DFT code. If that leaves no O or no metal, the most changed one is added, which is that within 4 Å whose 1s level the defect moves most, up or down. In, Ga and Zn count as bonded to O within 2.65, 2.35 and 2.5 Å, and to H within 2.45, 2.2 and 2.25, and H to O within 1.3.", "film's_making": "The film is modelled by 8 cubic, periodic and stoichiometric cells of 180 atoms, with no surface and no hydrogen of their own. A learned potential cooled each from a melt, at 10 K/ps from 1,900 to 700 K, at no pressure. r²SCAN relaxed the cells to zero pressure, though a cube keeps a shear stress of about 1 GPa, and aged them: it put a vacancy (neutral, and +2) or a proton at each O, or a hydride beside each metal atom, relaxed, undid that and relaxed again, and kept any form that was over 0.04 eV lower with no O–O or metal–metal bond. A wider search can still find lower ones. A sputtered or ALD film isn't made so, and its structure may differ.", "known_errors": "Against PySCF's r²SCAN with all electrons in 11 small molecules, the gradients at In, Ga and Zn were on average 10 to 12% too small with the usual potentials, and 2 to 4% with semicore ones, which free the next s and p shells. With either they were about 4% too small at O, and 3% too large at H. In four cells of amorphous InGaZnO₄, semicore potentials raised In's by 10%, Ga's by 9% and Zn's by 4%. No value here is corrected for that. In five defects' cells with the usual potentials, a cutoff of 600 eV or four k-points moved an element's in r²SCAN by under 1% on average. No larger cell was tried, and no second code has repeated a film.", "lab_check": "Against seven measured couplings of Zn, Ga and O in crystalline oxides and hydroxides, r²SCAN's median miss was 20%, which misses our bar of 15%, LAK's 20% and HSE06's 18%. r²SCAN's were 20 to 26% too small at three Ga, 43% at the one Zn, and up to 17% too large at three O. With semicore potentials, which we tried afterwards, its median miss was 18%. We found none at In or H, or in a film.", "series": "Quadrupole couplings: added H atoms in amorphous In–Ga oxide (In:Ga = 1:2)", "cell": {"name": "cell 6, site 92", "atoms_with_no_defect": "In24 Ga48 O108", "side_Å": 13.07, "film's_density_g/cm³": 5.82}, "charge": "−1", "hydrogen_is": "a hydroxyl", "atoms_within_4_Å_of_the_defect_or_described_below,_by_their_numbers_in_this_cell,_xyz_in_Å": "H 180: 0.00 0.00 0.00; O 92: 0.16 0.79 -0.65; O 175: -0.21 -1.11 0.92; In 18: 1.42 -0.30 2.04; In 19: -0.95 -0.15 -2.33; Ga 25: 2.11 0.58 -1.28; O 119: -1.66 1.36 1.43; Ga 36: -0.81 2.46 0.13; In 4: -2.31 -0.63 1.10; O 176: -2.53 -0.17 -1.03; O 144: 2.67 0.66 0.60; O 140: 2.25 -1.37 -1.19; In 8: 0.58 -2.90 0.09; O 154: -0.23 -2.19 -2.00; O 117: 1.07 0.30 -3.04; O 95: 1.13 1.49 3.09; O 103: 2.21 -2.55 1.42; O 122: 2.39 2.52 -1.44; O 147: -2.28 2.88 -0.94; Ga 32: 0.97 3.65 -1.09; In 3: 1.50 -1.81 -3.22; O 126: -1.27 1.72 -3.36", "about_this_form": ["Its H is bonded as at charge +1, and metals nearby trap the two further electrons. Except in Ga-rich films with no In, such forms nearly always lie over their site's form at +1 in HSE06, even with the Fermi level at the conduction edge."], "nuclei": [{"nucleus": "²H of atom 180", "is": "a hydroxyl's H", "neighbours_(and_how_many_O_each_metal_has)": "nearest O at 1.034 and 1.45 Å; its O has Ga at 2.06 Å (6 O), Ga at 2.08 Å (4 O), In at 2.23 Å (6 O)", "C_Q_MHz": {"r²SCAN": 0.122, "LAK": 0.115, "HSE06": 0.122}, "η": {"r²SCAN": 0.07, "LAK": 0.08, "HSE06": 0.07}}, {"nucleus": "¹⁷O of atom 92", "is": "a hydroxyl's O", "neighbours_(and_how_many_O_each_metal_has)": "Ga at 2.06 Å (6 O), Ga at 2.08 Å (4 O), In at 2.23 Å (6 O); H at 1.034 Å", "from_the_defect_Å": 1.03, "in_the_perfect_film": "Ga at 1.79 Å (4 O), Ga at 1.83 Å (4 O)", "moved_from_there_Å": 1.3, "in_the_perfect_film_in_r²SCAN": {"C_Q_MHz": 5.54, "η": 0.53}, "C_Q_MHz": {"r²SCAN": -2.45, "LAK": -2.79, "HSE06": -2.41}, "η": {"r²SCAN": 0.88, "LAK": 0.74, "HSE06": 0.86}}, {"nucleus": "⁷¹Ga of atom 32", "is": "a metal with a share of the trapped electrons", "neighbours": "O at 1.85, 1.92 and 2.00 Å; nearest metal Ga at 2.46 Å", "from_the_defect_Å": 3.93, "in_the_perfect_film": "O at 1.81, 1.83, 1.86 and 1.92 Å; nearest metal Ga at 3.06 Å", "moved_from_there_Å": 0.3, "s_electrons_gained_in_r²SCAN": 0.14, "in_the_perfect_film_in_r²SCAN": {"C_Q_MHz": 19.9, "η": 0.83}, "C_Q_MHz": {"r²SCAN": -29.4, "LAK": -31.3, "HSE06": -30.6}, "η": {"r²SCAN": 0.91, "LAK": 0.86, "HSE06": 0.89}}], "other_atoms_within_4_Å": {"columns": "the atom (and its neighbours), its distance from the defect in Å, C_Q in MHz in the perfect film in r²SCAN, the same here in r²SCAN, LAK and HSE06, and η here in r²SCAN", "rows": ["O 175 (In3) 1.45 4.50 3.84 3.53 4.10 0.29", "In 18 (6 O) 2.51 175 145 144 152 0.69", "In 19 (6 O, was 5 O) 2.52 344 174 174 182 0.94", "Ga 25 (6 O, was 5 O) 2.54 19.0 -9.7 -9.8 -10.1 0.84", "O 119 (InGa2) 2.58 5.19 5.06 4.69 5.33 0.25", "Ga 36 (4 O) 2.59 24.6 -26.3 -28.0 -27.6 0.99", "In 4 (6 O) 2.64 104 115 114 120 0.40", "O 176 (In2Ga) 2.74 5.49 5.71 5.37 5.89 0.31", "O 144 (InGa2) 2.81 4.83 4.63 4.34 4.80 0.65", "O 140 (In3Ga, was In2Ga) 2.89 3.55 2.86 2.66 3.05 0.36", "In 8 (6 O, was 5 O) 2.96 224 -227 -224 -241 0.83", "O 154 (In4) 2.97 -3.05 -2.98 -2.86 -3.14 0.76", "O 117 (In3Ga) 3.24 3.52 3.67 3.53 -3.73 0.96", "O 95 (In2Ga) 3.61 5.46 5.35 4.95 5.60 0.05", "O 103 (In4) 3.66 3.10 2.99 2.70 3.21 0.53", "O 122 (Ga3) 3.76 3.13 4.19 3.95 4.34 0.46", "O 147 (In2Ga) 3.79 5.56 4.98 4.66 5.19 0.60", "In 3 (6 O) 3.98 227 278 275 289 0.14", "O 126 (In3Ga) 3.99 1.34 1.63 1.53 1.75 0.70"]}, "run_times": ["r²SCAN ground state, with core levels and field gradients, in VASP, 2 runs (180 to 181 atoms): 465 to 742 s each on 16 vCPUs (AMD EPYC, Intel Xeon).", "LAK ground state, with core levels and field gradients, in VASP (181 atoms): 907 s on 16 vCPUs (AMD EPYC).", "HSE06 ground state, with core levels and field gradients, in VASP (181 atoms): 3,828 s on 16 vCPUs (Intel Xeon)."]}